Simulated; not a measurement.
{"material": "V(110) on Mo₂N(001) (anti-anatase structure)", "family": "metal films on ceramics with which they would react", "design": {"metal": "V(110)", "substrate": "Mo2N(001)"}, "interface": "V(110) on Mo₂N(001) (anti-anatase structure)", "metal_structure": "bcc", "model": "A clean film on a clean face, at 0 K. It is strained to a common cell with at least six of its atoms to a layer, and never to a smaller one or a multiple of that, even where the two lattices match, so it usually meets the face at many different sites. The work of adhesion is the work to part them, or twice the metal's surface energy if that is less. The contact angle follows from it by the Young–Dupré equation.", "method": "r²SCAN+rVV10 with PAW at 450 eV, in the DFT code. The learned potential PET-MAD searched for the face's reconstruction and the film's placing, and DFT relaxed the lowest that it found, with the ceramic's lower half held and the film's outer layers rigid. There is no dipole correction. Each material's crystal and surface energy, and an insulator's band edges, were calculated once beforehand, and aren't among this design's timed runs.", "check_against_measurements": {"summary": "This method failed its check. On 45 pairs that would react, changes in the work of adhesion were 1.3 J/m² from those of liquid drops, mostly read at second hand, where 0.45 was allowed and predicting none gives 0.94. Under half of the large changes had the right sign. The drops' works were divided by 0.78, for temperature. A real drop lies on the products of its reaction, while this film lies on the unreacted crystal. The angle was not scored, and the height and any barrier are unchecked.", "properties": {}}, "work_of_adhesion_J_per_m2": 5.03, "work_to_part_J_per_m2": 5.03, "work_to_part_before_sides_relax_J_per_m2": 6.49, "work_to_part_by_PET_MAD_J_per_m2": 4.47, "given_back_as_sides_relax_J_per_m2": {"film": 0.5, "ceramic": 0.96}, "contact_angle_degrees": 44, "metal_surface_energy_J_per_m2": 2.92, "ceramic_surface_energy_mean_of_both_faces_J_per_m2": 2.3, "first_layer_above_highest_ceramic_atom_angstrom": 1.85, "first_layer_to_nearest_ceramic_atom": {"V–Mo": {"least_angstrom": 2.38, "mean_angstrom": 2.55, "film_atoms": 6, "film_atoms_near_the_least": 5, "near_means_within_angstrom": 0.35}, "V–N": {"least_angstrom": 2.05, "mean_angstrom": 2.94, "film_atoms": 6, "film_atoms_near_the_least": 2, "near_means_within_angstrom": 0.35}}, "in_the_top_angstrom_of_a_cell_of_the_bare_face": "1 N and 2 Mo", "area_angstrom2": 36.1, "film_principal_strains": [0.0093, -0.0484], "angle_as_laid_between_film_shortest_in_plane_bond_and_face_shortest_repeat_degrees": 33.7, "k_mesh": [6, 3, 1], "crystals": ["Mo₂N is indexed in I41/amd, with a = 4.248 Å, c = 7.903 Å, as DFT relaxed it. It started from the Crystallography Open Database's entry 1541975, which PET-MAD relaxed first."], "structure_relaxed_by_PET_MAD": {"cell_angstrom": [[4.248, 0.0, 0.0], [0.0, 8.495, 0.0], [0.0, 0.0, 29.872]], "elements": ["Mo", "Mo", "N", "N", "Mo", "Mo", "Mo", "Mo", "N", "N", "Mo", "Mo", "Mo", "Mo", "N", "N", "Mo", "Mo", "Mo", "Mo", "N", "N", "Mo", "Mo", "Mo", "Mo", "N", "N", "Mo", "Mo", "Mo", "Mo", "N", "N", "Mo", "Mo", "V", "V", "V", "V", "V", "V", "V", "V", "V", "V", "V", "V", "V", "V", "V", "V", "V", "V", "V", "V", "V", "V", "V", "V"], "positions_angstrom": [[0.012, 0.001, 5.77], [0.012, 4.249, 5.77], [4.247, 2.123, 5.5], [4.247, 6.371, 5.5], [2.124, 2.125, 5.861], [2.124, 6.373, 5.861], [2.127, 8.494, 7.546], [2.127, 4.246, 7.546], [4.247, 8.495, 7.765], [4.247, 4.247, 7.765], [4.241, 2.124, 7.66], [4.241, 6.371, 7.66], [2.124, 2.124, 9.612], [2.124, 6.372, 9.612], [2.124, 0.0, 9.722], [2.124, 4.248, 9.722], [0.0, 0.0, 9.832], [0.0, 4.248, 9.832], [-0.002, 2.123, 11.579], [0.001, 6.371, 11.462], [2.113, 2.113, 11.699], [2.12, 6.361, 11.69], [2.129, 0.004, 11.823], [2.128, 4.233, 11.824], [4.249, 0.008, 13.541], [4.249, 4.232, 13.533], [0.001, 2.116, 13.735], [0.002, 6.361, 13.498], [2.131, 2.124, 13.849], [2.128, 6.376, 13.796], [2.13, 8.45, 15.631], [2.129, 4.304, 15.63], [0.003, 0.03, 15.638], [0.004, 4.238, 15.633], [4.262, 2.13, 15.991], [4.253, 6.38, 15.584], [6.377, 9.324, 17.995], [4.254, 10.63, 18.404], [6.377, 11.929, 17.993], [4.252, 13.257, 17.59], [6.378, 14.874, 17.579], [4.253, 7.995, 17.595], [2.128, 7.737, 19.966], [4.252, 9.098, 20.189], [2.131, 10.626, 20.213], [4.255, 12.154, 20.191], [2.131, 13.514, 19.965], [4.253, 14.872, 19.869], [6.377, 9.207, 22.267], [4.253, 10.623, 22.267], [6.377, 12.039, 22.267], [4.253, 13.455, 22.267], [6.377, 14.871, 22.267], [4.253, 7.792, 22.267], [2.13, 7.792, 24.372], [4.253, 9.207, 24.372], [2.13, 10.623, 24.372], [4.253, 12.039, 24.372], [2.13, 13.455, 24.372], [4.253, 14.871, 24.372]]}, "structure_relaxed_by_DFT": {"cell_angstrom": [[4.248, 0.0, 0.0], [0.0, 8.495, 0.0], [0.0, 0.0, 29.872]], "elements": ["Mo", "Mo", "N", "N", "Mo", "Mo", "Mo", "Mo", "N", "N", "Mo", "Mo", "Mo", "Mo", "N", "N", "Mo", "Mo", "Mo", "Mo", "N", "N", "Mo", "Mo", "Mo", "Mo", "N", "N", "Mo", "Mo", "Mo", "Mo", "N", "N", "Mo", "Mo", "V", "V", "V", "V", "V", "V", "V", "V", "V", "V", "V", "V", "V", "V", "V", "V", "V", "V", "V", "V", "V", "V", "V", "V"], "positions_angstrom": [[0.012, 0.001, 5.77], [0.012, 4.249, 5.77], [4.247, 2.123, 5.5], [4.247, 6.371, 5.5], [2.124, 2.125, 5.861], [2.124, 6.373, 5.861], [2.127, 8.494, 7.546], [2.127, 4.246, 7.546], [4.247, 8.495, 7.765], [4.247, 4.247, 7.765], [4.241, 2.124, 7.66], [4.241, 6.371, 7.66], [2.124, 2.124, 9.612], [2.124, 6.372, 9.612], [2.124, 0.0, 9.722], [2.124, 4.248, 9.722], [0.0, 0.0, 9.832], [0.0, 4.248, 9.832], [-0.001, 2.124, 11.672], [-0.001, 6.372, 11.465], [2.124, 2.126, 11.673], [2.122, 6.374, 11.699], [2.123, 0.009, 11.808], [2.123, 4.243, 11.808], [4.247, -0.014, 13.555], [4.246, 4.265, 13.555], [0.001, 2.126, 13.805], [0.001, 6.374, 13.515], [2.124, 2.126, 13.777], [2.125, 6.373, 13.804], [2.124, 8.459, 15.642], [2.124, 4.288, 15.642], [0.001, 0.02, 15.651], [0.001, 4.23, 15.651], [4.246, 2.126, 16.018], [4.248, 6.373, 15.611], [6.373, 9.303, 17.976], [4.25, 10.621, 18.398], [6.373, 11.939, 17.976], [4.248, 13.283, 17.629], [6.372, 14.869, 17.579], [4.248, 7.959, 17.629], [2.125, 7.718, 19.939], [4.249, 9.084, 20.132], [2.126, 10.622, 20.155], [4.249, 12.159, 20.132], [2.125, 13.524, 19.939], [4.249, 14.869, 19.831], [6.373, 9.206, 22.17], [4.249, 10.622, 22.17], [6.373, 12.038, 22.17], [4.249, 13.454, 22.17], [6.373, 14.87, 22.17], [4.249, 7.79, 22.17], [2.126, 7.79, 24.274], [4.249, 9.206, 24.274], [2.126, 10.622, 24.274], [4.249, 12.038, 24.274], [2.126, 13.454, 24.274], [4.249, 14.87, 24.274]]}, "notes_on_the_results": {"warnings": ["The ceramic itself would cleave for less than the work of adhesion, at 4.60 J/m².", "By PET-MAD's energies of known phases, these two would react, by 0.45 eV an atom. This is their contact before any new phase has grown."]}, "run_times": ["search of a film's placings with PET-MAD (60 atoms): 44 s on 16 vCPUs (AMD EPYC).", "r²SCAN+rVV10 relaxation of a slab, 5 runs (24 to 60 atoms): 65 to 669 s each on 16 vCPUs (AMD EPYC, Intel Xeon)."]}